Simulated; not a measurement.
{"formula": "Cs3Ag2CaBr9", "space_group": "P-3m1", "property": "band gap", "method": {"name": "HSE06, without phonons or spin–orbit coupling", "program": "dft", "known_error": "In our tests HSE06 closed several narrow gaps, of up to 0.3 eV, and an optical one of 0.75 eV. A zero can also be false where the real crystal has a lower symmetry."}, "notes": ["The calculation keeps the crystal's symmetry, so it could miss a gap that needs orbitals or charges to order, or atoms to pair."], "caution": "The crystal's structure or ground state is in some doubt; see the notes after the results.", "values": {"band_gap_eV": 0.0}, "structure": {"cell": {"a": 7.722, "c": 9.514}, "sites": [["Cs", "1a", 0, 0, 0], ["Cs", "2d", "1/3", "2/3", 0.3352], ["Ag", "2d", "1/3", "2/3", 0.8437], ["Ca", "1b", 0, 0, 0.5], ["Br", "3e", 0.5, 0, 0], ["Br", "6i", 0.1702, 0.8298, 0.6748]], "relaxed_in": "r²SCAN+rVV10", "starting_structure": "a calculated one from the Alexandria database"}, "ground_state": {"method": "r²SCAN+rVV10", "program": "dft", "energy_above_hull_meV_per_atom": 40, "band_gap_eV": 0.0, "magnetic_order": "none"}, "notes_on_the_results": {"notes": ["The remaining notes are on the crystal's structure and ground state.", "The ground state's Fermi level lies about 0.2 eV below a gap of about 3.2 eV, with 2 holes between them for every 15 atoms.", "By the formula's charges, there are holes on its Ag or its anions, which r²SCAN+rVV10 may spread too far. So the real crystal may have moments or a gap, as most other salts with such holes do in our calculations."]}, "run_times": {"this_property": ["HSE06 single point with band energies (15 atoms, 36 k-points, bands at 4 k-points): 70 s on 16 vCPUs (Intel Xeon).", "HSE06 single point (15 atoms, 36 k-points): 25 s on 16 vCPUs (Intel Xeon).", "Together these used 25 vCPU-minutes."]}}